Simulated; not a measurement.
{"material": "amorphous SiO₂/largely crystalline HfO₂ with an oxide layer of 75% Ta and 25% In", "family": "dipole layers between amorphous silica and largely crystalline hafnia", "design": {"dopant": "In", "codopant": "Ta", "share": 75}, "added_cations_1e14_per_cm2": {"In": 1.81, "Ta": 5.44}, "method": "Learned potentials made this structure. NEP89 quenched the two films, and PET-MAD relaxed them, and then, with every mass set to 25 u, melted the middle of the stack at 5000 K, held it at 3200 K for 4.5 ps, cooled it to 1400 K in 9 ps and then to 100 K, and relaxed it. r²SCAN at 500 eV (PAW, Γ point, dipole correction) then relaxed it for up to 12 steps, towards 0.12 eV/Å. Atoms tagged 0 stayed where the potentials put them, and those tagged 2 moved as one body. The undoped stacks' and crystalline oxides' values were calculated beforehand in the DFT code, with the same PAW files. A threshold shift is the vacuum step of a blank, which is the same stack with a layer of HfO₂, less this stack's.", "check_against_measurements": "This method missed its check: for six elements, differences between mean shifts were 0.32 V off, where 0.25 was allowed and predicting no change gives 0.44. That supports a large change's direction, and not its size. The other quantities are unchecked. No measured shift was compared for In.", "limits": "There is no silicon channel, gate metal or fixed charge, and the layer was put at the interface by hand. The potentials have no explicit long-range electrostatics. PET-MAD's energies favour large dipoles more than r²SCAN's do, so it probably exaggerates differences between layers. The slab's free faces can set its gap. The melt's height is fixed by an assumed volume for each oxide, which the added thickness mostly repeats.", "note": "This is one small glass. Its step scatters from glass to glass by 0.6 to 1.2 V, depending on the layer, so only the mean of many is a prediction. A state's shares are as the DFT code divides it among the atoms, and another division would give other shares.", "zero_of_the_shifts": "The blank only adds HfO₂ to HfO₂, which should shift nothing, yet its vacuum step lies 0.26 ± 0.05 V from that of the stack with no layer, for an unknown cause. So the zero of these shifts is unsure by about that much, and those from the blank were mostly more negative than the measured ones. This layer's mean shift is negative from the blank and positive from the stack with no layer, so the calculation doesn't show which way it moves a threshold.", "threshold_shift_of_all_cells_V": {"mean": -0.148, "standard_error": 0.063, "cells": 125, "mean_from_the_stack_with_no_layer": 0.108}, "r2SCAN": {"vacuum_step_hafnia_less_silica_eV": -1.211, "slab_gap_eV": 3.178, "highest_filled_state_shares": {"O": 0.95, "Si": 0.0, "Hf": 0.05, "Ta": 0.0, "In": 0.0}, "lowest_empty_state_shares": {"O": 0.37, "Si": 0.0, "Hf": 0.06, "Ta": 0.57, "In": 0.01}, "threshold_shift_V": -0.084, "largest_force_left_eV_per_angstrom": 0.066, "dopants": {"In": {"effective_coordination_number": 3.87, "oxygen_bond_angstrom": 2.054, "share_of_its_oxygens_on_Si": 0.88, "share_of_its_oxygens_on_Hf": 0.25}, "Ta": {"effective_coordination_number": 5.24, "oxygen_bond_angstrom": 1.953, "share_of_its_oxygens_on_Si": 0.15, "share_of_its_oxygens_on_Hf": 0.65}}, "Si_O_Si_bridges": 43, "oxygens_on_one_Si": 10, "O_O_bonds": 0}, "structure_from_the_learned_potentials": {"cell_angstrom": [10.5, 10.5, 30.0], "elements": "O O Si O O O O Si O O O Si O O O Si O Si Si O O O O O O O Si O Si Si O O O Si O O Si O Si O Si O O O O Si O O Si O Si O O O O Si O O Si O O Si Si O O Si Si O Si Si O O O O Hf O O O O O O O O O Hf Hf O Hf Hf O O Hf O Hf O O O Hf O Hf Hf O O O O O O Hf Hf O O O Hf Hf O O Hf O Hf O O Hf O O O Hf O O O O Hf Hf O Hf O O O Hf O O O O Hf Hf O Ta Ta Ta Ta O O O O O O O O O O O O O O In Ta Ta O O In O", "tags": "10001001100001100100101100100110101011111001100111110011100001001111001122121112221222121112211211212121222122111212121122221221111222112111212111111111111111111111111111", "positions_angstrom": [[6.342, 9.082, 10.14], [10.329, 9.98, 5.709], [3.38, 1.358, 6.412], [6.757, 5.049, 8.606], [0.574, 9.391, 10.303], [6.169, 8.656, 5.908], [4.841, 9.188, 8.091], [3.336, 8.861, 11.947], [9.126, 6.61, 17.016], [3.032, 5.545, 5.483], [8.821, 7.913, 5.784], [7.364, 7.682, 6.452], [7.902, 3.769, 6.637], [8.376, 7.681, 10.566], [3.31, 2.037, 10.766], [0.332, 0.782, 6.527], [10.494, 8.426, 7.817], [4.231, 2.057, 9.406], [10.331, 9.633, 8.906], [9.469, 2.91, 8.633], [8.784, 4.407, 10.772], [4.723, 3.605, 9.233], [4.363, 6.075, 9.684], [5.318, 0.867, 9.615], [10.488, 4.592, 6.928], [1.016, 7.548, 5.518], [10.016, 3.689, 9.973], [3.54, 8.05, 6.146], [9.413, 3.357, 7.072], [5.877, 8.804, 13.727], [9.174, 2.561, 13.251], [0.295, 0.471, 8.13], [0.213, 2.732, 11.076], [10.304, 8.426, 6.187], [2.961, 7.327, 12.192], [1.853, 0.997, 6.091], [0.463, 9.582, 11.919], [7.292, 8.649, 12.931], [3.904, 2.444, 12.245], [7.222, 4.06, 13.106], [0.027, 2.093, 12.558], [9.912, 2.078, 6.205], [6.963, 6.157, 6.148], [6.236, 5.103, 11.085], [0.728, 4.681, 9.414], [3.625, 4.202, 6.25], [1.872, 6.428, 7.649], [1.983, 9.596, 12.465], [7.706, 8.613, 9.436], [3.699, 9.332, 10.429], [5.522, 4.972, 9.61], [10.376, 0.51, 12.355], [3.558, 1.579, 8.019], [3.666, 2.724, 5.56], [5.478, 2.106, 12.332], [5.003, 9.771, 9.578], [4.542, 2.045, 19.045], [4.324, 0.111, 5.945], [2.386, 6.914, 6.165], [5.187, 4.408, 6.617], [7.48, 7.823, 8.051], [8.479, 7.805, 12.185], [4.714, 9.126, 6.489], [2.556, 3.998, 7.473], [9.933, 8.46, 12.515], [7.678, 4.953, 11.841], [8.199, 3.391, 14.194], [1.13, 2.587, 13.626], [6.7, 4.818, 6.994], [1.29, 4.928, 7.885], [8.304, 6.254, 12.592], [8.732, 9.838, 9.183], [6.425, 5.641, 24.452], [1.175, 8.395, 22.692], [2.605, 3.018, 19.47], [1.167, 5.667, 22.5], [1.916, 6.843, 17.666], [9.846, 10.013, 18.474], [3.457, 3.977, 12.567], [4.679, 8.396, 22.68], [4.678, 0.421, 22.495], [6.426, 0.39, 24.448], [4.653, 9.755, 18.745], [2.923, 5.642, 24.446], [9.928, 9.514, 22.989], [8.174, 1.678, 24.085], [4.79, 6.922, 18.329], [8.174, 6.926, 24.082], [1.232, 0.162, 20.272], [10.038, 6.965, 20.503], [3.395, 1.63, 13.622], [4.675, 1.679, 24.079], [4.674, 3.145, 22.689], [4.84, 5.807, 20.318], [8.386, 5.063, 18.978], [9.925, 8.079, 24.517], [2.897, 4.411, 20.87], [8.237, 10.267, 20.001], [6.423, 8.082, 24.504], [3.181, 8.239, 18.637], [4.675, 6.931, 24.073], [4.034, 8.558, 16.579], [6.423, 2.832, 24.513], [6.354, 4.605, 20.823], [1.171, 3.142, 22.689], [9.922, 5.637, 24.452], [8.181, 8.391, 22.692], [8.034, 6.379, 20.497], [9.92, 4.261, 22.982], [9.922, 2.83, 24.51], [6.206, 7.153, 20.649], [7.423, 10.334, 17.885], [7.855, 1.738, 17.171], [2.922, 4.263, 22.982], [9.986, 9.897, 20.935], [2.928, 8.081, 24.503], [1.115, 5.905, 20.455], [9.928, 0.389, 24.461], [8.656, 8.49, 17.473], [9.238, 3.341, 17.353], [2.923, 2.831, 24.509], [2.928, 9.514, 22.978], [8.181, 0.416, 22.504], [4.676, 5.666, 22.496], [0.733, 1.958, 19.377], [1.173, 1.678, 24.081], [2.93, 0.39, 24.446], [1.136, 4.532, 18.796], [2.962, 9.543, 20.728], [6.4, 10.165, 20.804], [5.596, 9.816, 16.969], [6.425, 4.263, 22.983], [8.172, 3.138, 22.689], [1.172, 6.928, 24.081], [3.758, 5.635, 16.04], [6.662, 3.492, 17.583], [8.172, 5.666, 22.5], [9.661, 3.308, 19.324], [2.873, 6.944, 20.185], [8.148, 8.247, 19.368], [1.171, 0.42, 22.5], [6.517, 5.599, 16.398], [6.432, 9.514, 22.978], [4.537, 0.404, 20.387], [10.336, 8.893, 16.184], [2.301, 5.085, 17.14], [2.337, 2.543, 15.091], [4.845, 3.022, 17.394], [8.221, 5.014, 16.955], [8.355, 1.765, 19.33], [1.492, 4.293, 15.639], [2.702, 2.919, 17.308], [5.679, 1.315, 16.765], [1.77, 0.946, 15.84], [1.855, 9.913, 18.363], [5.964, 10.054, 14.82], [4.318, 2.981, 15.491], [3.994, 4.529, 18.494], [9.532, 1.001, 16.361], [6.771, 8.201, 16.709], [5.46, 7.44, 14.488], [10.1, 4.354, 20.925], [8.776, 4.534, 15.165], [3.609, 5.631, 11.516], [5.142, 6.889, 16.335], [0.457, 10.414, 16.929], [4.665, 9.287, 12.778], [7.377, 2.325, 15.121], [5.576, 1.569, 14.293], [2.79, 1.506, 20.734]]}, "structure_after_r2SCAN": {"cell_angstrom": [10.5, 10.5, 30.0], "elements": "O O Si O O O O Si O O O Si O O O Si O Si Si O O O O O O O Si O Si Si O O O Si O O Si O Si O Si O O O O Si O O Si O Si O O O O Si O O Si O O Si Si O O Si Si O Si Si O O O O Hf O O O O O O O O O Hf Hf O Hf Hf O O Hf O Hf O O O Hf O Hf Hf O O O O O O Hf Hf O O O Hf Hf O O Hf O Hf O O Hf O O O Hf O O O O Hf Hf O Hf O O O Hf O O O O Hf Hf O Ta Ta Ta Ta O O O O O O O O O O O O O O In Ta Ta O O In O", "tags": "10001001100001100100101100100110101011111001100111110011100001001111001122121112221222121112211211212121222122111212121122221221111222112111212111111111111111111111111111", "positions_angstrom": [[6.373, 9.055, 10.146], [10.329, 9.98, 5.709], [3.38, 1.358, 6.412], [6.757, 5.049, 8.606], [0.641, 9.322, 10.251], [6.169, 8.656, 5.908], [4.841, 9.188, 8.091], [3.425, 8.803, 11.952], [9.474, 6.375, 16.975], [3.032, 5.545, 5.483], [8.821, 7.913, 5.784], [7.364, 7.682, 6.452], [7.902, 3.769, 6.637], [8.423, 7.601, 10.514], [3.369, 1.993, 10.745], [0.332, 0.782, 6.527], [10.494, 8.426, 7.817], [4.272, 2.042, 9.381], [10.331, 9.633, 8.906], [9.469, 2.91, 8.633], [8.864, 4.314, 10.804], [4.723, 3.605, 9.233], [4.428, 6.054, 9.811], [5.368, 0.855, 9.566], [10.488, 4.592, 6.928], [1.016, 7.548, 5.518], [10.084, 3.632, 9.97], [3.54, 8.05, 6.146], [9.413, 3.357, 7.072], [6.007, 8.678, 13.656], [9.305, 2.498, 13.074], [0.295, 0.471, 8.13], [0.361, 2.65, 10.998], [10.304, 8.426, 6.187], [3.078, 7.269, 12.223], [1.853, 0.997, 6.091], [0.548, 9.478, 11.868], [7.411, 8.589, 12.843], [4.042, 2.334, 12.196], [7.332, 3.971, 13.166], [0.174, 1.972, 12.467], [9.912, 2.078, 6.205], [6.963, 6.157, 6.148], [6.305, 4.974, 11.12], [0.748, 4.668, 9.41], [3.625, 4.202, 6.25], [1.872, 6.428, 7.649], [2.052, 9.511, 12.45], [7.732, 8.584, 9.442], [3.757, 9.328, 10.448], [5.561, 4.936, 9.649], [10.429, 0.4, 12.266], [3.558, 1.579, 8.019], [3.666, 2.724, 5.56], [5.624, 2.023, 12.198], [5.046, 9.759, 9.574], [4.834, 1.823, 18.973], [4.324, 0.111, 5.945], [2.386, 6.914, 6.165], [5.187, 4.408, 6.617], [7.48, 7.823, 8.051], [8.58, 7.706, 12.126], [4.714, 9.126, 6.489], [2.556, 3.998, 7.473], [10.043, 8.33, 12.452], [7.754, 4.843, 11.868], [8.402, 3.248, 14.133], [1.278, 2.357, 13.578], [6.7, 4.818, 6.994], [1.29, 4.928, 7.885], [8.37, 6.174, 12.569], [8.746, 9.826, 9.224], [6.731, 5.353, 24.347], [1.481, 8.107, 22.587], [2.908, 2.758, 19.366], [1.473, 5.379, 22.395], [2.268, 6.636, 17.496], [10.15, 9.76, 18.371], [3.596, 3.84, 12.638], [4.985, 8.109, 22.575], [4.983, 0.134, 22.39], [6.731, 0.103, 24.343], [4.954, 9.527, 18.652], [3.228, 5.354, 24.341], [10.234, 9.227, 22.884], [8.479, 1.39, 23.98], [5.144, 6.679, 18.214], [8.48, 6.639, 23.977], [1.536, -0.106, 20.153], [10.354, 6.694, 20.432], [3.577, 1.431, 13.507], [4.981, 1.392, 23.974], [4.98, 2.857, 22.584], [5.154, 5.53, 20.22], [8.698, 4.801, 18.898], [10.231, 7.792, 24.412], [3.184, 4.135, 20.778], [8.533, 10.006, 19.902], [6.729, 7.794, 24.399], [3.509, 8.003, 18.538], [4.981, 6.644, 23.968], [4.35, 8.325, 16.5], [6.729, 2.544, 24.408], [6.637, 4.306, 20.708], [1.477, 2.854, 22.584], [10.228, 5.35, 24.347], [8.487, 8.104, 22.587], [8.354, 6.13, 20.405], [10.226, 3.974, 22.877], [10.227, 2.542, 24.405], [6.52, 6.88, 20.552], [7.737, 10.086, 17.798], [8.15, 1.51, 17.084], [3.227, 3.975, 22.877], [10.288, 9.642, 20.828], [3.234, 7.793, 24.398], [1.428, 5.628, 20.365], [10.234, 0.101, 24.356], [8.961, 8.25, 17.361], [9.53, 3.092, 17.253], [3.228, 2.543, 24.404], [3.234, 9.226, 22.873], [8.486, 0.128, 22.399], [4.982, 5.379, 22.392], [1.042, 1.685, 19.229], [1.479, 1.39, 23.976], [3.235, 0.102, 24.341], [1.458, 4.3, 18.678], [3.273, 9.279, 20.62], [6.7, 9.897, 20.698], [5.908, 9.595, 16.89], [6.731, 3.975, 22.878], [8.477, 2.85, 22.584], [1.478, 6.641, 23.976], [4.185, 5.285, 15.985], [6.944, 3.336, 17.437], [8.478, 5.378, 22.395], [9.973, 3.04, 19.209], [3.18, 6.665, 20.052], [8.462, 7.987, 19.262], [1.476, 0.132, 22.395], [6.907, 5.452, 16.221], [6.737, 9.226, 22.873], [4.841, 0.163, 20.292], [10.62, 8.658, 16.05], [2.639, 4.866, 17.056], [2.579, 2.32, 14.991], [5.139, 2.784, 17.295], [8.539, 4.795, 16.875], [8.659, 1.516, 19.229], [1.832, 4.102, 15.539], [3.024, 2.695, 17.186], [6.01, 1.098, 16.786], [2.038, 0.727, 15.763], [2.147, 9.626, 18.258], [6.153, 9.916, 14.756], [4.608, 2.64, 15.384], [4.27, 4.287, 18.426], [9.796, 0.741, 16.265], [7.087, 7.996, 16.562], [5.644, 7.278, 14.37], [10.432, 4.056, 20.819], [9.109, 4.315, 15.091], [3.754, 5.544, 11.666], [5.463, 6.662, 16.234], [0.736, 10.162, 16.822], [4.77, 9.216, 12.77], [7.637, 2.115, 15.031], [5.847, 1.406, 14.123], [3.078, 1.239, 20.627]]}, "run_times": ["melt and quench of 2 cells with the learned potential PET-MAD, 64 runs (170 atoms): 2,376 to 5,275 s each on 4 vCPUs (AMD EPYC, Intel Xeon).", "r²SCAN relaxation, 128 runs (170 atoms): 103 to 959 s each on 16 vCPUs (AMD EPYC, Intel Xeon).", "HSE06 single point, 4 runs (170 atoms): 453 to 756 s each on 16 vCPUs (AMD EPYC, Intel Xeon)."]}